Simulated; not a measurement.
{"formula": "V2WPt8", "space_group": "C2/m", "property": "magnetic moments under pressure", "method": {"name": "r²SCAN, from cells of slightly less and more volume with the shape and atoms relaxed, at 0 K", "program": "dft", "known_error": "In our tests of r²SCAN on three strongly magnetic metals, the net moment's fall with pressure was within 12% of the measured one in two of them, but three times too small in YFe₂, and in 29 crystals whose d ln m/d ln V was 1 or more, another meta-GGA found no magnetic order in half, and typically differed by a factor of two in the rest."}, "notes": ["The values leave out spin–orbit coupling.", "The remaining notes are on the crystal's structure and ground state.", "r²SCAN can give a metal moments that are too large, or that the real one lacks, and can choose the wrong order."], "values": {"log_moment_slope_with_log_volume": 2.77, "hydrostatic_bulk_modulus_GPa": 259}, "structure": {"cell": {"a": 14.082, "b": 3.906, "c": 6.227, "beta": 106.5}, "sites": [["V", "4i", 0.2796, 0, 0.3608], ["W", "2a", 0, 0, 0], ["Pt", "4i", 0.1009, 0, 0.4484], ["Pt", "4i", 0.1813, 0, 0.9143], ["Pt", "4i", 0.3614, 0, 0.8114], ["Pt", "4i", 0.4549, 0, 0.2679]], "relaxed_in": "r²SCAN", "starting_structure": "a calculated one from the Alexandria database"}, "ground_state": {"method": "r²SCAN", "program": "dft", "energy_above_hull_meV_per_atom": 42, "magnetic_order": "antiferromagnetic"}, "notes_on_the_results": {"notes": ["With 2% less and more volume (steps of 0.02 in ln V), and the shape and atoms relaxed, in the same magnetic order, the pressure changes by +5.47 and −4.90 GPa, which is a bulk modulus of 259 GPa. Each 1% of volume changes a by 0.34%, b by 0.33% and c by 0.34%, and the angles too.", "The integral of the spin density's size, which is 0.32 μB per atom, changes by −5.58% when squeezed and by +5.51% when stretched, so d ln m/d ln V is 2.77."]}, "run_times": {"this_property": ["r²SCAN relaxation in a fixed cell, 9 runs (22 atoms, 280 k-points, spin-polarised): from 2.1 min (3 steps) to 4.9 min (4 steps) on 16 vCPUs (Intel Xeon), summing to 32 min."]}}